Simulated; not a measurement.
{"formula": "WMoTe2Se2", "space_group": "P3m1", "property": "refractive index and optical absorption", "method": {"name": "r²SCAN with spin–orbit coupling, by independent particles, with the shift that would give HSE06's gap without the coupling, and without excitons, local fields or phonons", "program": "dft", "known_error": "In our tests it missed 15 measured gaps of compounds of Tl, Pb or Bi by 0.4 eV on average, mostly too low, and eight refractive indices were 4% too high."}, "notes": ["Each transition is smeared by 0.1 eV, which limits how well an onset is placed.", "The remaining notes are on the crystal's structure and ground state.", "The ground state's two gaps alone don't show whether spin–orbit coupling has inverted the bands.", "With spin–orbit coupling a gap in r²SCAN+rVV10 is usually too narrow, unless the bands are inverted, so it needn't be nearer the real one than the gap without."], "caution": "Some of these results are doubtful; see the notes after them.", "values": {"refractive_index_at_long_wavelengths": 3.79, "electronic_permittivity": 14.4, "refractive_index_at_589_nm": 4.4, "refractive_index_at_589_nm_by_polarisation": {"across c": 4.72, "along c": 3.73}, "birefringence_at_long_wavelengths": 0.807, "birefringence_at_589_nm": 0.989, "abbe_number": null, "onset_of_direct_absorption_at_1_per_μm_eV": 1.28, "onset_above_band_gap_eV": 0.87, "onset_of_direct_absorption_at_10_per_μm_eV": 1.65, "direct_absorption_at_589_nm_per_μm": 24, "efficiency_of_an_ideal_solar_cell_0.5_μm_thick_by_direct_absorption_percent": 5.7}, "structure": {"cell": {"a": 3.415, "c": 27.351}, "sites": [["W", "1a", 0, 0, 0], ["W", "1b", "1/3", "2/3", 0.2505], ["Mo", "1a", 0, 0, 0.5], ["Mo", "1b", "1/3", "2/3", 0.7495], ["Te", "1a", 0, 0, 0.1829], ["Te", "1a", 0, 0, 0.3181], ["Te", "1a", 0, 0, 0.6821], ["Te", "1a", 0, 0, 0.8169], ["Se", "1b", "1/3", "2/3", 0.0595], ["Se", "1b", "1/3", "2/3", 0.4407], ["Se", "1b", "1/3", "2/3", 0.5593], ["Se", "1b", "1/3", "2/3", 0.9405]], "relaxed_in": "r²SCAN+rVV10", "starting_structure": "a calculated one from the Alexandria database"}, "ground_state": {"method": "r²SCAN+rVV10", "program": "dft", "energy_above_hull_meV_per_atom": 53, "magnetic_order": "none"}, "notes_on_the_results": {"notes": ["Every transition is moved up by 0.25 eV, which without the coupling would make the least direct gap 0.65 eV, as in HSE06. The coupling narrows r²SCAN's least direct gap by 0.24 eV, to 0.17 eV, which the shift makes 0.42 eV. It narrows r²SCAN's band gap by 0.24 eV, and the same change turns the 0.65 eV in HSE06 into 0.42 eV.", "Direct absorption that is under 1 per μm, but can still matter in a thick piece, begins at the least direct gap of 0.42 eV. The absorption at 589 nm is rough: near that height above the edge, a sum on this k-mesh without the coupling is up to 30% off the converged absorption. The absorption that is given below without the coupling is the converged one.", "Some polarisation reaches 1 per μm at 1.27 eV, and at 1.57 eV all of them do, a spread of 0.31 eV. By axis, it is first reached at 1.27 eV across c and 1.57 eV along c.", "Up to 7 eV, the mean ε₂, smoothed by 0.1 eV, has peaks of 15 at 2.8 eV and 16 at 4.8 eV.", "Light of 589 nm lies above the direct gap, so the index there is the real part of a complex one, which we haven't tested and which can change fast with the wavelength. The mean index doesn't rise from 656 nm to 486, where it is 4.44 and 4.38, so it has no Abbe number.", "Sunlight (AM1.5G) offers 66.8 mA/cm² above the band gap of 0.42 eV, of which a film 500 nm thick on a mirror, with no reflection at its front, absorbs 39.7. With only the radiative loss of a perfect absorber with that gap, a film's efficiency would be 5.7%. That is as uncertain as the absorption near the edge.", "Without the coupling, by the same functional and shift, absorption would reach 1 per μm at 1.45 eV, which is 0.80 eV above its band gap of 0.65 eV; the spread between polarisations would be 0.34 eV; at 589 nm the absorption would be 20 per μm and the index 4.40; a film's efficiency would be 11.4%.", "Local fields would lower the index and the absorption most for light polarised perpendicular to its layers. In our tests on four layered semiconductors, that index less the one within the layers was 0.2 to 0.6 too high, so a large birefringence may be half the real one, and a small one many times too small or of the wrong sign. The shift exceeds the unshifted direct gap with the coupling, so the strength of the absorption near the edge is uncertain. The coupling could be strong enough here to have inverted the bands, which this crystal's symmetry wouldn't show. If it has, this isn't an ordinary insulator's spectrum.", "The onsets share the error of HSE06's gap. In our tests on 27 semiconductors to which it gave under 1 eV, HSE06 missed the measured gap by 0.2 eV on average.", "The remaining notes are on the crystal's structure and ground state.", "Another structure of this formula, one from the Materials Project in space group P-3m1, lies 18 meV per atom below the crystal.", "In r²SCAN+rVV10, a gap as narrow as this crystal's is often half the real one, or less."]}, "run_times": {"this_property": ["r²SCAN single point, 2 runs (12 atoms): 19 s (49 k-points) and 37 s (144 k-points) on 4 vCPUs (Intel Xeon).", "r²SCAN single point with band energies (12 atoms, 144 k-points, bands at 65 k-points): 32 s on 16 vCPUs (Intel Xeon).", "r²SCAN single point with band energies (12 atoms, 144 k-points, bands at 23 k-points): 42 s on 4 vCPUs (Intel Xeon).", "HSE06 single point with band energies (12 atoms, 64 k-points, bands at 5 k-points): 2.1 min on 16 vCPUs (Intel Xeon).", "HSE06 single point (12 atoms, 64 k-points): 49 s on 16 vCPUs (Intel Xeon).", "r²SCAN+SOC single point with band energies (12 atoms, 64 k-points, with a search for the band edges over many further k-points): 26 s on 16 vCPUs (Intel Xeon).", "r²SCAN+SOC ground state and band symmetries (12 atoms, 128 k-points): 2.3 min on 16 vCPUs (Intel Xeon).", "r²SCAN+SOC single point with independent-particle optics (12 atoms, 144 k-points, 3,888-point k-mesh for the optics, 328 bands): 31 min on 16 vCPUs (Intel Xeon).", "r²SCAN single point with independent-particle optics (12 atoms, 144 k-points, 3,888-point k-mesh for the optics, 164 bands): 2.4 min on 16 vCPUs (Intel Xeon).", "r²SCAN single point with independent-particle optics (12 atoms, 144 k-points, 164 bands, k·p interpolation between the k-points): 2.4 min on 4 vCPUs (Intel Xeon).", "Together these used 11 vCPU-hours."]}}